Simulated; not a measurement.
{"formula": "Zr4IrAl", "space_group": "I422", "property": "optical response and colour of a metal", "method": {"name": "r²SCAN", "program": "dft", "known_error": "In our tests on 21 metals, its reflectance near 633 nm missed the measured one by 4 percentage points in the median, but by 19 to 28 in copper, TiN and AuAl₂, and in an earlier test by 38 in VN."}, "notes": ["The spectrum is that of independent particles, without local fields or spin–orbit coupling. The free electrons' damping isn't calculated, but taken as 0.1 eV. The transitions between bands are smeared by 0.1 eV, and their lifetimes, which would smooth peaks and dips, are left out.", "A reflectance is a flat surface's at normal incidence, and the colour is that of its mirror reflection in daylight. They and ε are means over polarisations. The film is free-standing and has that mean ε, and the sunlight is AM1.5G. The sphere is far smaller than the wavelength, and a value for a range is a mean over photon energy.", "The lowest plasmon is taken as the first energy at which ε₁ rises through zero with an ε₂ under 2, or under 5 if that zero is sharp. The strongest peak of energy loss can lie far higher. Over 8 eV ε₁ often grazes zero, so the plasmon can be many eV wide, and another zero could have counted. Its energy hasn't been tested against measurement."], "values": {"unscreened_plasma_energy_of_free_electrons_eV": 2.75, "least_unscreened_plasma_energy_over_polarisations_eV": 1.74, "polarisation_of_plasmon_and_onset": "along c", "lowest_plasmon_eV": 16.93, "interband_onset_eV": null, "reflectance_percent": {"450 nm": 55, "550 nm": 57, "633 nm": 57, "650 nm": 59}, "permittivity_at_633_nm": {"ε1": -4.8, "ε2": 18}, "interband_ε2": {"0.5 eV": 127, "0.75 eV": 94, "1 eV": 60, "1.25 eV": 40, "1.5 eV": 25, "2 eV": 18, "3 eV": 12, "5 eV": 10}, "plasmonic_quality_−ε1/ε2_at_633_nm": 0.27, "colour_CIELAB": {"L*": 80, "a*": 0, "b*": 2, "C*": 2}, "sunlight_absorbed_by_an_opaque_piece_percent": 36, "daylight_through_a_10_nm_film_percent": 24, "width_of_hyperbolic_range_eV": 0.0, "absorption_of_a_small_sphere_in_water_um2_per_um3": {"400 to 700 nm": 17, "700 to 1350 nm": 4.2}, "mean_interband_ε2_from_800_to_2500_nm": 65}, "structure": {"cell": {"a": 6.737, "c": 5.363}, "sites": [["Zr", "8j", 0.1598, 0.6598, 0.25], ["Ir", "2a", 0, 0, 0], ["Al", "2b", 0, 0, 0.5]], "relaxed_in": "r²SCAN", "starting_structure": "a calculated one from the Alexandria database"}, "ground_state": {"method": "r²SCAN", "program": "dft", "energy_above_hull_meV_per_atom": 61, "magnetic_order": "none"}, "notes_on_the_results": {"notes": ["The free electrons' plasma energy is 2.75 eV (1.7 across c and 4.1 along c). The plasmon is given for light polarised along c, where the crystal conducts best. That polarisation's ε₁ first rises through zero at 4.50 eV, but with an ε₂ of 9.7 that is too damped to count as a plasmon. The lowest zero that is sharp, or has little loss, is the plasmon at 16.93 eV.", "For light polarised along c, the ε₂ of the transitions between bands is already over 1 at 0.3 eV, the lowest energy that is looked at, so no onset is given. A clear window, in which it stays under 1 just above the plasmon, is looked for only where the plasmon lies under 5 eV.", "At 633 nm, by axis, ε is −1.9 + 17i across c and −11 + 20i along c. Depending on the polarisation, it reflects 53% across c and 66% along c, a contrast of 12 points by the unrounded values.", "The absorption of a small sphere of it in water has no strong, clear peak between 0.5 and 5 eV, but rises to 52 μm² per μm³ by 5 eV. The sphere's plasmon needs ε₁ near −3.5 and a small ε₂.", "From 0.3 eV, the lowest energy that is looked at, to 0.71 eV, ε₁ is negative for one polarisation and positive for another, and that is the widest of several such stretches. But to count as hyperbolic it has to be larger in size than ε₂ in both, and no such range is 0.05 eV wide. Within that stretch it comes nearest at 0.32 eV, where ε is 87 + 159i across c and −81 + 211i along c."]}, "run_times": {"this_property": ["r²SCAN single point with independent-particle optics (6 atoms, 8×8×8 k-mesh, 96 bands, k·p interpolation between the k-points): 48 s on 4 vCPUs (AMD EPYC)."]}}